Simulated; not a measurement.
{"material": "amorphous Ge₄₈Sn₁₃Te₂₃Se₁₆", "nominal_atomic_percent": {"Ge": 48.0, "Se": 16.0, "Sn": 13.0, "Te": 23.0}, "how_its_cells_were_made": "A learned potential (a NEP) cooled 6 melts of about 100 atoms (starting temperature 1200 K) at 0.7 K/ps, under 0.3 GPa, and another, PET-MAD, annealed them. VASP, in r²SCAN+rVV10 without spin, then relaxed each glass's atoms and volume at 0 K. The melts were cooled under a load, which was chosen to bring six trial glasses near their measured densities. So fast a quench leaves more disorder than a real glass has, and the composition may really crystallise or unmix.", "cell": "Number 2 of 6. One cell's values scatter about the glass's.", "atoms_in_the_cell": {"Ge": 48, "Se": 16, "Sn": 13, "Te": 23}, "structure": {"method": "A learned potential's quench, last relaxed in r²SCAN+rVV10 by our DFT code.", "cubic_cell_side_angstrom": 14.139, "positions_angstrom": {"Ge": [[1.12, 7.95, 1.91], [5.11, 7.05, 10.27], [8.34, 3.35, 1.78], [3.55, 1.46, 10.7], [7.08, 6.8, 8.83], [2.36, 13.67, 5.6], [9.07, 4.3, 10.06], [4.32, 5.1, 11.65], [10.4, 1.75, 12.55], [3.78, 10.1, 0.96], [7.35, 4.75, 13.95], [5.69, 3.33, 12.8], [4.0, 4.67, 7.61], [12.16, 0.26, 11.72], [8.42, 11.18, 8.59], [12.25, 11.35, 5.49], [13.64, 0.0, 2.87], [7.0, 7.51, 2.99], [12.99, 14.13, 7.0], [4.24, 5.28, 1.82], [1.15, 7.5, 4.9], [2.01, 2.25, 0.51], [2.81, 6.61, 12.86], [4.32, 3.08, 0.75], [1.06, 7.84, 11.62], [13.52, 4.24, 12.48], [9.13, 5.28, 12.31], [10.3, 9.6, 8.18], [3.38, 11.71, 13.24], [4.47, 5.15, 4.29], [13.9, 2.0, 11.35], [9.57, 12.12, 10.76], [6.1, 6.67, 0.81], [11.75, 8.98, 6.23], [2.07, 10.18, 2.9], [11.12, 4.06, 13.11], [9.69, 1.65, 3.65], [0.42, 4.13, 0.65], [1.54, 0.05, 1.52], [9.12, 8.71, 3.56], [4.49, 8.13, 13.74], [1.85, 1.26, 12.41], [9.47, 7.49, 9.21], [1.4, 13.17, 13.41], [3.51, 10.55, 11.03], [5.35, 7.41, 4.87], [5.38, 2.84, 4.73], [2.06, 5.92, 0.92]], "Se": [[10.69, 4.71, 1.28], [8.89, 10.65, 4.89], [5.5, 9.06, 11.64], [13.08, 7.2, 2.7], [10.54, 7.31, 4.92], [6.99, 4.4, 8.87], [13.52, 6.18, 11.04], [7.77, 5.23, 3.59], [7.53, 2.28, 5.64], [11.8, 1.26, 1.96], [10.72, 5.5, 8.77], [0.83, 12.43, 10.45], [0.22, 11.97, 6.59], [7.08, 7.64, 6.57], [8.62, 11.75, 12.95], [9.24, 13.33, 7.68]], "Sn": [[7.61, 12.61, 3.47], [12.92, 4.34, 2.85], [12.49, 12.91, 9.47], [6.6, 0.61, 7.62], [5.91, 10.48, 7.62], [6.16, 0.87, 11.41], [10.63, 13.59, 5.46], [8.86, 4.87, 6.13], [1.41, 9.62, 9.38], [12.1, 7.28, 0.16], [2.34, 14.0, 8.85], [10.42, 12.98, 1.21], [7.87, 9.37, 13.88]], "Te": [[3.36, 7.48, 8.44], [3.29, 13.11, 3.1], [11.06, 2.96, 5.52], [12.77, 12.52, 13.42], [13.75, 7.57, 7.17], [10.34, 9.42, 1.34], [5.82, 1.68, 2.38], [3.84, 1.9, 6.67], [9.74, 7.78, 11.8], [11.79, 10.25, 10.3], [0.27, 9.25, 13.78], [3.36, 9.22, 5.15], [0.4, 1.32, 4.93], [9.67, 1.84, 10.02], [8.52, 1.03, 0.01], [5.18, 13.5, 13.7], [12.94, 11.59, 2.95], [2.11, 5.01, 5.55], [5.69, 12.7, 5.72], [2.67, 3.89, 9.93], [4.94, 12.35, 9.75], [0.01, 2.01, 8.67], [6.2, 10.46, 2.04]]}}, "density": {"method": "The volume that VASP's r²SCAN+rVV10 gave after the learned potential's quench.", "known_error": "It was about 4% under the measured density in 32 chalcogenide glasses and films.", "g_per_cm3": 5.42}, "thermal_conductivity": {"method": "Calculated by the harmonic theory of Allen and Feldman, in r²SCAN+rVV10 without spin, by our plane-wave PAW DFT code. That relaxed the cell's atoms again at its volume, to 0.003 eV/Å, and found its force constants by perturbation theory, at 300 eV and Γ. They were interpolated to 4×4×4 wavevectors. The long-ranged forces of the Born charges are left out in this cell, where the filled and empty levels at that k-point, which may be a defect's, lie within 0.5 eV, and the levels there are smeared by 0.05 eV. A mode's diffusivity sums its couplings to the others by the heat flux, and we gave that sum's delta function a Gaussian's standard deviation of 0.37 meV, which is four spacings of the lower half of the modes. The modes have Bose–Einstein statistics, and the structure is frozen at every temperature. Anharmonicity, the long free paths of sound waves, any electrons' heat and a film's interfaces are left out.", "known_error": "It usually reads low, and it failed its check on changes. For about 35 chalcogenide glasses and films at room temperature, it gave a median of about 0.75 of the measured value, and 0.6 to 1.15 for eight in ten. Most bulk selenides read about 0.7, as did Ge₂Sb₂Te₅, the best-measured film, while one laboratory's films and two Te-rich glasses mostly read high. It followed the changes among bulk Ge–Ga–Se glasses, but among like tellurides it did worse than assuming none. Other temperatures are unchecked, and many such glasses soften or crystallise below 600 K.", "at_300_k_w_per_m_k": 0.19, "along_x_y_and_z_at_300_k_w_per_m_k": [0.185, 0.19, 0.194], "by_temperature_w_per_m_k": {"100 K": 0.172, "150 K": 0.182, "200 K": 0.187, "250 K": 0.189, "300 K": 0.19, "400 K": 0.191, "500 K": 0.192, "600 K": 0.192}}, "run_times": ["r²SCAN+rVV10 relaxation, perturbation theory and Allen–Feldman sums in our DFT code (100 atoms): 903 s on 16 vCPUs (AMD EPYC)."]}